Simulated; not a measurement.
{"title": "Selective deposition: binding and first reactions of Hf(NMe₂)₄ [tetrakis(dimethylamido)hafnium] on bare NiAl(110)", "notation": "A star marks what is bound to the surface. NMe₂ is dimethylamido.", "series": [{"series": "Selective deposition: Hf(NMe₂)₄ [tetrakis(dimethylamido)hafnium] on each surface", "what_changes": "the surface"}, {"series": "Selective deposition: each precursor on bare NiAl(110)", "what_changes": "the precursor"}], "method": {"slab": "The slab was cut from the bulk crystal, with 4 atomic layers. The lowest 2 are held at the bulk's places. For this record DFT relaxed all but the 32 held atoms of the slab's 64 (Al₃₂Ni₃₂), in a periodic cell of 11.43 by 9.90 Å at 125° (0.92 nm²) that is 27.5 Å high.", "dft": "Plane-wave PAW DFT, with a cutoff of 510 eV (around which the plane waves fade out), a 3×3 mesh of k-points centred on Γ, Gaussian smearing of 0.2 eV and a dipole correction. Each gas is one molecule in a box, at the same cutoff. Structures were converged on r²SCAN+rVV10's own forces, to 0.03 eV/Å unless a doubt says otherwise, by our optimiser, in which a learned potential only chooses the next point. Each energy is then a single point with a search for lower electronic states, magnetic ones included. The values in optB88-vdW, rev-vdW-DF2 and RPBE are such single points on r²SCAN+rVV10's structures, and not those methods' own minima or saddles. RPBE has no dispersion term, so can put a state that dispersion binds, as it does a large adsorbed molecule, far too high.", "search_for_poses": "Poses of the whole molecule were proposed by the learned potential PET-MAD-S 1.6.0 and another learned potential, from 240 starts and by brief heating. DFT relaxed 6 of the lowest. The bound state is the lowest that stayed whole, of those and of the reactions' own starts, and a lower one may exist.", "search_for_reactions": "The sorts of reaction were chosen by rule, from the molecule's groups and the face's sites. Each was searched with the potential PET-MAD (PET-MAD-S 1.6, learned from r²SCAN without spin), with D3(BJ) added, from many docked starts at a few sites of each kind and from the lowest poses, by climbing from half-made bonds and by driving them. DFT followed the likeliest paths of the likeliest sorts, going by their tops and by how firmly their products are held. A product is its own path's, and a lower one may lie at another site. A saddle has a negative curvature in DFT, and was followed down on both sides. No barrier was searched for between the gas, the bound state and a path's own start. A lower path, or another reaction altogether, may exist.", "warnings": "The optimiser's points go through the program's interface for dynamics, which can warn of a trajectory's energy whenever the search jumps to an unrelated structure. A real change of electronic state at a given structure shows against its single point, and is then listed as a doubt.", "states": "All of these are r²SCAN+rVV10's, unless a key names another method. An atom's number is its place in the cell, and a bonded neighbour is any atom within about 1.3 times the sum of the covalent radii, which at a saddle can be a mere contact. Energies count from the surface before the step, with any arriving gas far away. An imaginary wavenumber is from DFT's curvature along a direction that the optimiser's model gave, so its size is a lower limit. Where a molecule has no bound empty level, its LUMO is a state of its box. The dipole is the whole cell's, and is positive where its positive end is on top. Lists of vibrations hold the other atoms still, and so can give a smaller imaginary one. Positions are those of the molecule and the atoms that hold it, with the vacuum along +z."}, "known_errors": ["This method's transition states missed our check against measurements: r²SCAN+rVV10 put 18 of 19, mostly of small molecules on silicon and metals, lower against the gas than experiments do, and was off by 0.38 eV on average (76% of their mean size, or 3.7 decades in a rate at 250 °C), and rev-vdW-DF2 by 0.30 eV (59%). A second check judged r²SCAN+rVV10's mean errors by pass marks that we fixed beforehand. Its measurements are mostly of small molecules, and its desorptions mostly of weakly bound ones, near 200 K. The 55 free-energy barriers to desorption from metals were 22% off, mostly too high, which passes, but is no better than guessing one value for all (rev-vdW-DF2 was 30% off, mostly too low, and misses). Without Au and Ag r²SCAN+rVV10's error is 32%, which would miss. The 31 on bare oxides and graphite were 18% off, which passes (rev-vdW-DF2 was 29% off, and misses). The 20 prefactors of desorption were 1.5 decades off, mostly too high, which only just passes, but is no better than guessing one value for all. The 16 free-energy barriers to a first reaction on metals were 26% off, mostly too low, which misses (rev-vdW-DF2 was 26% off, mostly too low, and misses). The 14 free-energy barriers to a layer's decomposition on metals were 51% off, mostly too high, which misses, and is no better than guessing one value for all (rev-vdW-DF2 was 50% off, and misses). The worst was four times too high, in a perfect layer that left its fragments no free site, and 3 more layers gave no value. The 10 chances that a precursor reacts at a collision were 4.2 decades off, too high in 8, which misses, and is no better than guessing one value for all (rev-vdW-DF2 was 4.0 decades off, too high in 8, and misses). About half of those references are our estimates from the dose that saturates a face, whereas the calculation is for its best site. The 12 chances that H₂ or CH₄ reacts at a collision with a metal were 1.6 decades off, too high in 12, which passes (rev-vdW-DF2 was 1.0 decades off, too high in 10, and passes). The 43 full layers' densities were 27% off, which misses. On metals the outcome was right for 42 of 43 molecules that react on heating, and 18 of 27 that leave whole, which misses. Another 5 of its slowest cases hadn't ended. No rate was checked for a precursor of Mo, Ru or Hf, on a native oxide, or for any precursor on a layer.", "In r²SCAN+rVV10, 39 bound states moved by 0.02 eV on average (1% of the binding), and by 0.2 eV at most. The tops of 34 fastest reactions moved by 0.11 eV (11% of the barrier): four were lower by 0.1 to 0.5 eV, and three were higher, the worst by 0.8 and 1.2 eV. Once a slower reaction's top fell by 0.5 eV, which made it the fastest. Both searches share their potentials and their rules for sites, so they can miss the same path.", "Outside the rates, energies are electronic ones, extrapolated to no smearing, with no zero-point, thermal or entropy terms and no spin–orbit coupling. They hold for this slab and coverage, and the slab's size wasn't varied for this case.", "The face is one ideal slab, without steps, defects or impurities other than any that its description names, and it carries one such molecule in each cell.", "These are calculated steps on ideal slabs, and no forecast of whether or where a film grows, even where the methods agree. A rule that we built on such steps called 22 of 50 published cases of selective deposition rightly (44%), where always saying “no selectivity” gets 25."], "doubts": ["Some of these results are doubtful; see the notes after them."], "binding": {"value": {"quantity": "adsorption energy, which is negative where it binds. With its sign turned it's the barrier to desorption, if none lies in the way of adsorption", "eV": {"r²SCAN+rVV10": -2.44, "optB88-vdW": -2.37, "rev-vdW-DF2": -2.14, "RPBE": 0.51}, "agreement": "The slab's 3 methods with dispersion agree on the sign, and span 0.30 eV, or 12% of r²SCAN+rVV10's value. RPBE, without dispersion, has the opposite sign to r²SCAN+rVV10."}, "relaxed_poses_above_the_lowest_in_r²SCAN+rVV10_eV": "0.00, 0.00, 0.02, 0.02, 0.30, 0.53. These are the relaxations' own energies, before any search for a lower magnetic state.", "held_by": "2 bonds between its N and the face's Al, 1 bond between its Hf and the face's Ni and 2 bonds between its Hf and the face's Al", "shortest_distances_Å": {"its N to the face's Al": 1.99, "its Hf to the face's Ni": 2.67, "its Hf to the face's Al": 3.29}, "its_most_stretched_bond": "Hf–N, by 15%", "states": {"the surface alone": {"bonded_neighbours_Å": {"Al60": "Ni54 2.48, Ni55 2.48, Ni53 2.48, Ni52 2.48, Ni39 2.56, Ni37 2.56, Al58 2.86, Al62 2.86, Al45 2.91, Al44 2.91", "Al63": "Ni50 2.48, Ni49 2.48, Ni52 2.48, Ni55 2.48, Ni36 2.56, Ni34 2.56, Al61 2.86, Al57 2.86, Al47 2.91, Al42 2.91"}, "bader_charges_e": {"Al60": 1.51, "Al63": 1.51}, "work_function_eV": 4.87, "dipole_e_Å": 0.08}, "the free molecule": {"bonded_neighbours_Å": {"Hf65": "N94 2.03, N67 2.03, N76 2.03, N85 2.04", "N67": "C68 1.44, C66 1.45, Hf65 2.03", "N85": "C84 1.45, C86 1.45, Hf65 2.04"}, "bader_charges_e": {"Hf65": 2.4, "N67": -1.27, "N85": -1.27}, "homo_lumo_gap_eV": {"r²SCAN+rVV10": 4.44}}, "the bound molecule": {"bonded_neighbours_Å": {"Al60": "N67 1.99, Ni52 2.52, Ni53 2.53, Ni54 2.54, Ni55 2.55, Ni37 2.79, Ni39 2.83, Al58 2.88, Al62 2.91, Hf65 3.29", "Al63": "N85 1.99, Ni52 2.52, Ni49 2.53, Ni50 2.54, Ni55 2.55, Ni36 2.79, Ni34 2.83, Al57 2.88, Al61 2.91, Hf65 3.29", "Hf65": "N76 2.03, N94 2.03, N67 2.33, N85 2.34, Ni52 2.67, Al63 3.29, Al60 3.29", "N67": "C68 1.47, C66 1.48, Al60 1.99, Hf65 2.33", "N85": "C86 1.47, C84 1.48, Al63 1.99, Hf65 2.34"}, "bader_charges_e": {"Al60": 1.89, "Al63": 1.89, "Hf65": 2.32, "N67": -1.43, "N85": -1.43, "sum over the atoms from the gas": -0.48}, "work_function_eV": 3.43, "dipole_e_Å": 0.81}}, "vibrations": {"method": "r²SCAN+rVV10, harmonic, with imaginary wavenumbers written as negative", "moving_atoms": "C8H24HfN4", "zero_point_energy_less_the_reactants_eV": 0.15, "wavenumbers_per_cm": [3093, 3092, 3087, 3086, 3073, 3065, 3046, 3044, 3040, 3039, 3033, 3025, 2981, 2978, 2976, 2974, 2967, 2966, 2963, 2962, 2931, 2928, 2918, 2917, 1509, 1507, 1499, 1492, 1487, 1485, 1484, 1483, 1479, 1470, 1469, 1466, 1460, 1459, 1456, 1452, 1452, 1448, 1444, 1440, 1425, 1422, 1416, 1415, 1270, 1269, 1231, 1229, 1158, 1153, 1152, 1150, 1146, 1140, 1109, 1107, 1101, 1097, 1095, 1092, 1074, 1073, 1043, 1041, 967, 953, 906, 900, 532, 530, 481, 479, 450, 421, 390, 361, 342, 329, 316, 315, 295, 293, 285, 283, 281, 275, 252, 248, 247, 235, 234, 227, 203, 197, 177, 152, 135, 135, 119, 107, 104, 89, 71, 63, 52, 49, 18]}, "positions_Å": "Ni52 2.86 8.08 11.99; Al60 4.26 10.11 12.49; Al63 1.45 6.05 12.49; Hf65 2.85 8.09 14.66; C66 3.35 11.24 15.01; N67 4.07 10.07 14.48; C68 5.37 10.03 15.17; H69 3.36 11.23 16.10; H70 3.82 12.17 14.68; H71 2.31 11.26 14.67; H72 5.89 10.99 15.05; H73 6.02 9.26 14.75; H74 5.24 9.83 16.24; C75 0.07 9.33 15.57; N76 1.44 8.96 15.84; C77 1.81 9.40 17.17; H78 -0.06 10.43 15.58; H79 -0.25 8.98 14.59; H80 -0.62 8.91 16.32; H81 2.88 9.27 17.36; H82 1.27 8.84 17.95; H83 1.58 10.46 17.32; C84 2.39 4.93 15.01; N85 1.64 6.10 14.48; C86 0.35 6.11 15.18; H87 3.41 4.92 14.64; H88 1.91 3.99 14.69; H89 2.40 4.96 16.10; H90 -0.31 6.88 14.76; H91 -0.16 5.15 15.07; H92 0.48 6.32 16.24; C93 5.59 6.82 15.61; N94 4.22 7.22 15.88; C95 3.85 6.82 17.23; H96 5.91 7.15 14.61; H97 6.29 7.25 16.34; H98 5.70 5.73 15.64; H99 2.78 6.96 17.40; H100 4.08 5.76 17.39; H101 4.40 7.40 17.99"}, "reactions": [{"sort": "scission of one of its C–H bonds", "equation": "Hf(NMe₂)₄ → C₈H₂₃HfN₄* + H*, by C–H scission", "reacting_bonds": {"where_the_path's_search_began": "at a C bonded to three H and one N, over one Al atom", "bonds_to_break": ["C66–H70"], "pairs_that_the_search_drew_together": ["H70–Al60", "C66–Al60"]}, "outcome": "One saddle was found on the path. The product has a lower form, which a learned potential found and DFT relaxed, and the way to it wasn't calculated. The reaction energy is that form's.", "doubts": ["Some of these results are doubtful; see the notes after them."], "values": [{"quantity": "barrier, from the bound molecule to the highest saddle", "eV": {"r²SCAN+rVV10": 0.95, "optB88-vdW": 1.14, "rev-vdW-DF2": 1.01, "RPBE": 1.19}, "agreement": "The slab's 3 methods with dispersion span 0.19 eV, or 20% of r²SCAN+rVV10's value."}, {"quantity": "energy of the highest saddle, from the reactants apart", "eV": {"r²SCAN+rVV10": -1.49, "optB88-vdW": -1.23, "rev-vdW-DF2": -1.13, "RPBE": 1.7}, "agreement": "The slab's 3 methods with dispersion agree on the sign, and span 0.36 eV, or 24% of r²SCAN+rVV10's value. RPBE, without dispersion, has the opposite sign to r²SCAN+rVV10."}, {"quantity": "reaction energy with all the products on the surface, from the reactants apart", "eV": {"r²SCAN+rVV10": -2.27, "optB88-vdW": -1.87, "rev-vdW-DF2": -1.78, "RPBE": 1.08}, "agreement": "The slab's 3 methods with dispersion agree on the sign, and span 0.49 eV, or 22% of r²SCAN+rVV10's value. RPBE, without dispersion, has the opposite sign to r²SCAN+rVV10."}], "states": [{"state": "the path's start", "is": "a minimum", "energy_eV": -2.44, "lengths_Å": {"C66–H70": 1.1, "H70–Al60": 3.01, "C66–Al60": 2.9}, "bonded_neighbours_Å": {"Al60": "N67 2.00, Ni52 2.52, Ni53 2.53, Ni54 2.54, Ni55 2.55, Ni37 2.78, Ni39 2.82, Al58 2.87, Al62 2.91, Hf65 3.29", "C66": "H71 1.09, H69 1.09, H70 1.10, N67 1.48", "H70": "C66 1.10"}, "bader_charges_e": {"Al60": 1.89, "C66": 0.33, "H70": -0.01, "sum over the atoms from the gas": -0.49}, "work_function_eV": 3.43, "dipole_e_Å": 0.81, "other_bonds_since_the_reactants": "Ni52–Hf65, Al60–Hf65, Al60–N67, Al63–Hf65 and Al63–N85 formed"}, {"state": "the saddle", "is": "a saddle", "energy_eV": -1.49, "lengths_Å": {"C66–H70": 1.59, "H70–Al60": 2.61, "C66–Al60": 2.68}, "imaginary_wavenumber_per_cm": 964, "bonded_neighbours_Å": {"Al60": "N67 1.99, Ni54 2.44, Ni52 2.48, Ni53 2.56, Ni37 2.59, Ni39 2.62, Ni55 2.64, Al62 2.85, Al58 2.95, Al44 2.97, Al45 3.07, Hf65 3.27", "C66": "H71 1.09, H69 1.09, N67 1.45, Ni53 2.17", "H70": "Ni53 1.54"}, "bader_charges_e": {"Al60": 1.9, "C66": 0.17, "H70": -0.22, "sum over the atoms from the gas": -0.77}, "work_function_eV": 3.33, "dipole_e_Å": 0.87, "other_bonds_since_the_reactants": "Ni52–Hf65, Ni53–C66, Ni53–H70, Al58–Hf65, Al60–Hf65, Al60–N67, Al63–Hf65 and Al63–N85 formed"}, {"state": "the path's end", "is": "a minimum", "energy_eV": -2.14, "lengths_Å": {"C66–H70": 2.58, "H70–Al60": 2.58, "C66–Al60": 2.59}, "bonded_neighbours_Å": {"Al60": "N67 1.96, Ni54 2.43, Ni52 2.52, Ni55 2.56, Ni53 2.59, Ni39 2.63, Ni37 2.64, Al62 2.84, Al58 2.91, Al44 2.98, Al45 3.12, Hf65 3.39", "C66": "H69 1.10, H71 1.10, N67 1.48, Ni53 2.10, Al58 2.27", "H70": "Ni55 1.63, Ni53 1.77, Al61 1.89"}, "bader_charges_e": {"Al60": 1.95, "C66": -0.25, "H70": -0.51, "sum over the atoms from the gas": -1.48}, "work_function_eV": 3.31, "dipole_e_Å": 0.87, "other_bonds_since_the_reactants": "Ni52–Hf65, Ni53–C66, Ni53–H70, Ni55–H70, Al58–C66, Al60–Hf65, Al60–N67, Al61–H70 and 2 more formed"}, {"state": "the settled product", "bonded_neighbours_Å": {"Al60": "N67 1.96, Ni54 2.45, Ni52 2.54, Ni39 2.58, Ni37 2.60, Ni55 2.61, Ni53 2.64, Al62 2.85, Al58 2.91, Al44 2.96, Al45 2.98, Hf65 3.40", "C66": "H71 1.10, H69 1.14, N67 1.48, Ni53 2.09, Al58 2.18", "H70": "Ni55 1.65, Ni49 1.69, Al62 1.98"}, "bader_charges_e": {"Al60": 1.92, "C66": -0.35, "H70": -0.47}, "work_function_eV": 3.31, "dipole_e_Å": 0.88}], "vibrations_at_its_top": {"method": "r²SCAN+rVV10, harmonic, with imaginary wavenumbers written as negative", "moving_atoms": "C8H24HfN4", "zero_point_energy_less_the_reactants_eV": -0.04, "wavenumbers_per_cm": [3111, 3108, 3093, 3084, 3071, 3069, 3061, 3035, 3034, 3023, 3021, 3012, 2980, 2974, 2968, 2965, 2963, 2956, 2953, 2937, 2926, 2921, 2911, 1705, 1507, 1505, 1498, 1487, 1485, 1482, 1479, 1477, 1470, 1470, 1464, 1463, 1461, 1458, 1452, 1451, 1449, 1443, 1426, 1424, 1422, 1415, 1270, 1268, 1231, 1229, 1158, 1155, 1150, 1145, 1144, 1141, 1130, 1125, 1109, 1100, 1096, 1093, 1074, 1072, 1044, 1021, 965, 948, 916, 902, 746, 627, 528, 527, 524, 473, 438, 416, 372, 355, 342, 321, 313, 306, 291, 285, 278, 271, 268, 254, 251, 247, 238, 227, 219, 202, 191, 178, 161, 151, 143, 124, 113, 106, 92, 83, 72, 61, 56, 31, -963]}, "positions_Å": {"the saddle": "Ni53 -2.82 4.06 12.12; Al60 -1.40 1.93 12.27; Al63 -4.26 -2.01 12.55; Hf65 -3.00 0.21 14.56; C66 -2.51 3.45 14.18; N67 -1.76 2.20 14.21; C68 -0.55 2.36 15.03; H69 -2.14 4.17 14.91; H70 -1.71 4.36 13.15; H71 -3.58 3.33 14.32; H72 0.02 3.24 14.70; H73 0.10 1.49 14.92; H74 -0.81 2.49 16.09; C75 -5.84 1.45 15.53; N76 -4.41 1.24 15.61; C77 -3.86 1.99 16.73; H78 -6.07 2.52 15.42; H79 -6.27 0.93 14.68; H80 -6.34 1.10 16.45; H81 -2.78 1.88 16.81; H82 -4.30 1.67 17.69; H83 -4.07 3.07 16.63; C84 -3.32 -2.91 15.14; N85 -4.11 -1.82 14.54; C86 -5.41 -1.80 15.23; H87 -2.31 -2.94 14.73; H88 -3.78 -3.89 14.95; H89 -3.24 -2.77 16.23; H90 -6.09 -1.09 14.75; H91 -5.88 -2.79 15.20; H92 -5.29 -1.51 16.28; C93 -0.24 -0.93 15.63; N94 -1.59 -0.47 15.86; C95 -1.95 -0.66 17.25; H96 0.08 -0.72 14.60; H97 0.47 -0.44 16.31; H98 -0.15 -2.02 15.79; H99 -3.01 -0.46 17.42; H100 -1.75 -1.69 17.57; H101 -1.37 0.00 17.91", "the settled product": "Ni49 -2.90 -4.05 11.94; Ni53 -2.93 4.10 12.01; Ni55 0.14 4.06 11.92; Al58 -4.29 2.04 12.15; Al60 -1.39 1.96 12.23; Al62 1.46 1.93 12.08; Al63 -4.28 -1.97 12.53; Hf65 -2.92 0.08 14.62; C66 -3.18 2.99 13.77; N67 -2.04 2.11 14.07; C68 -1.18 2.69 15.11; H69 -2.85 4.08 13.83; H70 1.44 3.74 12.89; H71 -3.96 2.97 14.54; H72 -0.81 3.67 14.77; H73 -0.31 2.06 15.29; H74 -1.73 2.83 16.04; C75 -5.49 1.43 15.81; N76 -4.13 0.98 16.02; C77 -3.68 1.36 17.35; H78 -5.58 2.52 15.98; H79 -5.83 1.23 14.80; H80 -6.19 0.94 16.51; H81 -2.63 1.12 17.50; H82 -4.27 0.86 18.13; H83 -3.80 2.44 17.50; C84 -3.55 -3.01 15.18; N85 -4.19 -1.85 14.53; C86 -5.50 -1.68 15.16; H87 -2.54 -3.17 14.80; H88 -4.12 -3.93 15.00; H89 -3.50 -2.87 16.26; H90 -6.05 -0.86 14.69; H91 -6.12 -2.58 15.05; H92 -5.40 -1.46 16.23; C93 0.09 -0.55 15.40; N94 -1.33 -0.57 15.69; C95 -1.56 -1.19 16.98; H96 0.29 -0.06 14.44; H97 0.65 -0.02 16.18; H98 0.50 -1.57 15.32; H99 -2.63 -1.18 17.24; H100 -1.22 -2.23 16.99; H101 -1.02 -0.65 17.77"}, "notes_on_the_results": {"doubts": ["In the saddle the molecule comes within 2.1 Å of its periodic image, so the values are those of a crowded layer."]}}, {"sort": "scission of its Hf–NMe₂ bond", "equation": "Hf(NMe₂)₄ → Hf(NMe₂)₃* + NMe₂*", "reacting_bonds": {"where_the_path's_search_began": "over one Al atom", "bonds_to_break": ["Hf65–N67"], "pairs_that_the_search_drew_together": ["Hf65–Al60", "N67–Al60"]}, "outcome": "One saddle was found on the path.", "doubts": ["Some of these results are doubtful; see the notes after them."], "values": [{"quantity": "barrier, from the bound molecule to the highest saddle", "eV": {"r²SCAN+rVV10": 0.68, "optB88-vdW": 0.77, "rev-vdW-DF2": 0.72, "RPBE": 0.79}, "agreement": "The slab's 3 methods with dispersion span 0.09 eV, or 13% of r²SCAN+rVV10's value."}, {"quantity": "energy of the highest saddle, from the reactants apart", "eV": {"r²SCAN+rVV10": -1.76, "optB88-vdW": -1.6, "rev-vdW-DF2": -1.41, "RPBE": 1.3}, "agreement": "The slab's 3 methods with dispersion agree on the sign, and span 0.35 eV, or 20% of r²SCAN+rVV10's value. RPBE, without dispersion, has the opposite sign to r²SCAN+rVV10."}, {"quantity": "reaction energy with all the products on the surface, from the reactants apart", "eV": {"r²SCAN+rVV10": -1.85, "optB88-vdW": -1.56, "rev-vdW-DF2": -1.43, "RPBE": 1.39}, "agreement": "The slab's 3 methods with dispersion agree on the sign, and span 0.42 eV, or 23% of r²SCAN+rVV10's value. RPBE, without dispersion, has the opposite sign to r²SCAN+rVV10."}], "states": [{"state": "the saddle", "is": "a saddle", "energy_eV": -1.76, "lengths_Å": {"Hf65–N67": 3.55, "Hf65–Al60": 3.49, "N67–Al60": 1.9}, "imaginary_wavenumber_per_cm": 87, "bonded_neighbours_Å": {"Al60": "N67 1.90, Ni53 2.49, Ni55 2.50, Ni54 2.51, Ni52 2.60, Ni39 2.71, Ni37 2.72, Al58 2.87, Al62 2.95, Al44 3.11, Al45 3.12, Hf65 3.49", "Hf65": "N85 2.02, N76 2.04, N94 2.14, Ni53 2.55, Al59 3.10, Al61 3.39, Al60 3.49", "N67": "C66 1.45, C68 1.46, Al60 1.90"}, "bader_charges_e": {"Al60": 1.94, "Hf65": 2.22, "N67": -1.4, "sum over the atoms from the gas": -0.47}, "work_function_eV": 3.22, "dipole_e_Å": 0.92, "other_bonds_since_the_reactants": "Ni53–Hf65, Al59–Hf65, Al59–N94 and Al61–Hf65 formed"}, {"state": "the path's end", "is": "a minimum", "energy_eV": -1.85, "lengths_Å": {"Hf65–N67": 3.92, "Hf65–Al60": 3.53, "N67–Al60": 1.95}, "bonded_neighbours_Å": {"Al60": "N67 1.95, Ni53 2.43, Ni55 2.47, Ni54 2.48, Ni37 2.58, Ni39 2.59, Ni52 2.64, Al58 2.85, Al62 2.96, Al45 2.98, Al44 3.00", "Hf65": "N85 2.02, N76 2.04, N94 2.13, Ni53 2.54, C86 2.87, Al59 3.11, Al61 3.36", "N67": "C66 1.47, C68 1.47, Al60 1.95, Ni54 2.15"}, "bader_charges_e": {"Al60": 1.92, "Hf65": 2.2, "N67": -1.35, "sum over the atoms from the gas": -0.5}, "work_function_eV": 3.1, "dipole_e_Å": 0.99, "other_bonds_since_the_reactants": "Ni53–Hf65, Ni54–N67, Al59–Hf65, Al59–N94 and Al61–Hf65 formed"}], "notes_on_the_results": {"doubts": ["In the saddle the molecule comes within 2.0 Å of its periodic image, so the values are those of a crowded layer.", "At the saddle none of the step's own bonds is clearly forming or breaking: each is either well beyond a bond's length or little changed by the unstable mode, in which N67 moves most. So it's either a very loose saddle or that of another motion on the way, such as a group's turning. Values that rest on it are this path's, and a better path may lie lower."]}}], "rates": {"about": "Rates are by transition-state theory, from each named method's energies on r²SCAN+rVV10's structures, with a value for each temperature. The spread is the range of the methods' logarithms. rev-vdW-DF2 and optB88-vdW are close kin, so their agreement shows little. Gases are ideal, with their translation, rigid rotation, symmetry number and spin. Calculated vibrations are r²SCAN+rVV10's harmonic ones, of the whole molecule and of the surface's light atoms that it engages. A small imaginary one counts as real, and any under 50 cm⁻¹ is raised to that. Estimated vibrations come from a rule of ours, which turns a gas's rigid motions into soft vibrations and is fitted to calculated ones, so their prefactors are only typical ones. On 919 calculated states, most of them outside that fit, it misses the free energy's thermal part by 12% on average (about 13-fold in a rate at 280 °C), and by far more with bulky ligands, so it's shifted to match a like calculated state where there is one. Every site is taken to cover 0.2 nm², to match the calculated one, to ignore its neighbours and to trap each molecule that strikes it while it's empty. Desorption follows from that by detailed balance. “At once” marks a constant over kT/h, about 10¹³ s⁻¹, where this theory fails and no spread is given. A reaction's rate is how fast an unreacted site is converted for good, if that were its only reaction. A product can fall back until its by-product leaves, or until a further step uses it up, which is assumed to take a second. Only the time that a site spends unreacted is counted, so a rate can exceed that step's. An H atom that splits off an arriving molecule on a metal is assumed not to return. The rate includes the wait for a molecule, so it can't exceed the collisions, and methods that all reach that limit may still differ on the barrier. Tunnelling, other conformers and a weakly bound molecule's free gliding are left out, so the spread isn't the whole error. These are single steps on an ideal face, and not rates of growth.", "celsius": [150, 250, 350, 450], "gas_pressure_Pa": 10, "log10_collisions_with_a_site_per_second": [4.1, 4.1, 4.0, 4.0], "the_whole_molecule": {"vibrations": "calculated", "entropy_of_adsorption_J_per_mol_K_at_250_C_and_1_bar": -299, "desorption": {"log10_prefactor_per_second_at_250_C": 23.5, "arrhenius_activation_energy_eV_at_250_C": {"r²SCAN+rVV10": 2.3, "rev-vdW-DF2": 2.0, "optB88-vdW": 2.23}, "log10_rate_constant_per_second": {"r²SCAN+rVV10": [-3.9, 1.3, 4.9, 7.4], "rev-vdW-DF2": [-0.3, 4.3, 7.3, 9.5], "optB88-vdW": [-3.1, 2.0, 5.4, 7.9], "spread": [3.6, 3.0, 2.4, 2.1]}}, "log10_share_of_sites_taken_if_it_did_not_react": {"r²SCAN+rVV10": [0.0, 0.0, -0.9, -3.4], "rev-vdW-DF2": [0.0, -0.4, -3.3, -5.5], "optB88-vdW": [0.0, 0.0, -1.4, -3.9], "spread": [0.0, 0.4, 2.4, 2.1]}}, "reactions": [{"equation": "Hf(NMe₂)₄ → C₈H₂₃HfN₄* + H*, by C–H scission", "note": "By r²SCAN+rVV10 at 150 °C its H could return within a second, so its rate holds only if that H is carried off.", "vibrations": "calculated and estimated", "over_its_transition_state_from_the_bound_molecule": {"log10_prefactor_per_second_at_250_C": 13.0, "arrhenius_activation_energy_eV_at_250_C": {"r²SCAN+rVV10": 0.79, "rev-vdW-DF2": 0.86, "optB88-vdW": 0.98}, "log10_rate_constant_per_second": {"r²SCAN+rVV10": [3.6, 5.4, 6.6, 7.5], "rev-vdW-DF2": [2.8, 4.8, 6.1, 7.1], "optB88-vdW": [1.3, 3.5, 5.1, 6.2], "spread": [2.3, 1.9, 1.5, 1.3]}}, "log10_reverse_rate_constant_per_second": {"r²SCAN+rVV10": [4.9, 6.5, 7.5, 8.3], "rev-vdW-DF2": [6.4, 7.7, 8.6, 9.2], "optB88-vdW": [6.6, 7.9, 8.7, 9.3], "spread": [1.7, 1.4, 1.2, 1.0]}, "log10_chance_that_a_colliding_molecule_reacts_before_it_leaves": {"r²SCAN+rVV10": [0.0, 0.0, 0.0, -0.3], "rev-vdW-DF2": [0.0, -0.1, -1.3, -2.5], "optB88-vdW": [0.0, 0.0, -0.5, -1.7], "spread": [0.0, 0.1, 1.3, 2.2]}, "log10_rate_per_site_per_second_if_it_were_the_only_reaction": {"r²SCAN+rVV10": [3.5, 4.1, 4.0, 3.8], "rev-vdW-DF2": [2.8, 3.9, 2.8, 1.6], "optB88-vdW": [1.3, 3.4, 3.5, 2.3], "spread": [2.2, 0.7, 1.2, 2.2]}}, {"equation": "Hf(NMe₂)₄ → Hf(NMe₂)₃* + NMe₂*", "note": "By r²SCAN+rVV10 at 150 °C its product mostly falls back, so its rate rests on the assumed further step, and would be higher if that is quicker, as when its parts move apart on the metal or one of them desorbs.", "vibrations": "calculated", "over_its_transition_state_from_the_bound_molecule": {"log10_prefactor_per_second_at_250_C": 12.9, "log10_rate_constant_per_second": {"r²SCAN+rVV10": [4.9, 6.5, 7.5, 8.3], "rev-vdW-DF2": [4.5, 6.1, 7.2, 8.0], "optB88-vdW": [3.9, 5.6, 6.8, 7.6], "spread": [1.0, 0.9, 0.7, 0.7]}}, "log10_rate_per_site_per_second_if_it_were_the_only_reaction": {"r²SCAN+rVV10": [-6.9, -5.6, -5.6, -7.5], "rev-vdW-DF2": [-8.3, -7.2, -9.0, -10.4], "optB88-vdW": [-9.5, -7.7, -7.9, -9.5], "spread": [2.6, 2.1, 3.4, 2.9]}}]}, "notes_on_the_results": {"doubts": ["The bound molecule comes within 2.1 Å of its periodic image, so its energy includes that contact."]}, "run_times": ["placing of the adsorbate's starts, by geometry alone: 5 s on 4 vCPUs (AMD EPYC).", "relaxations with a learned potential, and not DFT, 2 runs (101 atoms): 1 to 49 s each on one shared H100.", "anneals by molecular dynamics, and relaxations with a learned potential, and not DFT, 3 runs (101 atoms): 21 to 57 s each on one shared H100.", "search for poses with the learned potential PET-MAD-S 1.6.0 and D3 (101 atoms): 863 s on 16 vCPUs (Intel Xeon).", "r²SCAN+rVV10 relaxation, with the learned potential PET-MAD choosing the steps, 9 runs (64 to 101 atoms): 59 to 361 s each on 16 vCPUs (AMD EPYC, Intel Xeon).", "r²SCAN+rVV10 single point, with a search for lower electronic states, 10 runs (64 to 101 atoms): 402 to 1,530 s each on 16 vCPUs (AMD EPYC, Intel Xeon).", "r²SCAN+rVV10 relaxation of a molecule in the DFT code, with the learned potential PET-MAD choosing the steps (37 atoms): 169 s on 16 vCPUs (AMD EPYC).", "r²SCAN+rVV10 single point of a molecule in the DFT code, with a search for lower electronic states (37 atoms): 47 s on 16 vCPUs (AMD EPYC).", "search for the step's paths with the learned potential PET-MAD and D3(BJ), 2 runs (101 atoms): 2,611 to 2,647 s each on 16 vCPUs (Intel Xeon).", "r²SCAN+rVV10 search for saddles and their ends in the DFT code, with the learned potential PET-MAD choosing the steps, 2 runs (101 atoms): 809 to 919 s each on 32 vCPUs (AMD EPYC).", "rev-vdW-DF2 single point of a molecule in the DFT code, with a search for lower electronic states (37 atoms): 23 s on 16 vCPUs (AMD EPYC).", "optB88-vdW single point of a molecule in the DFT code, with a search for lower electronic states (37 atoms): 24 s on 16 vCPUs (AMD EPYC).", "RPBE single point of a molecule in the DFT code, with a search for lower electronic states (37 atoms): 21 s on 16 vCPUs (AMD EPYC).", "rev-vdW-DF2 single point, with a search for lower electronic states, 3 runs (64 to 101 atoms): 198 to 636 s each on 16 vCPUs (AMD EPYC, Intel Xeon).", "optB88-vdW single point, with a search for lower electronic states, 3 runs (64 to 101 atoms): 169 to 531 s each on 16 vCPUs (AMD EPYC, Intel Xeon).", "RPBE single point, with a search for lower electronic states, 3 runs (64 to 101 atoms): 152 to 365 s each on 16 vCPUs (AMD EPYC, Intel Xeon).", "rev-vdW-DF2 single points on 3 structures in the DFT code, with a search for lower electronic states, 2 runs (101 atoms): 552 to 721 s each on 16 vCPUs (AMD EPYC).", "optB88-vdW single points on 3 structures in the DFT code, with a search for lower electronic states, 2 runs (101 atoms): 871 to 2,098 s each on 16 vCPUs (AMD EPYC, Intel Xeon).", "RPBE single points on 3 structures in the DFT code, with a search for lower electronic states, 2 runs (101 atoms): 698 to 1,432 s each on 16 vCPUs (AMD EPYC, Intel Xeon).", "r²SCAN+rVV10 force constants by finite differences in the DFT code, 14 runs (37 to 101 atoms): 228 to 7,561 s each on 16 vCPUs (AMD EPYC, Intel Xeon)."]}